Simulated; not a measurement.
{"property": "core-level binding energies and their shifts (XPS)", "surface": "hydroxylated monoclinic HfO₂(-111), with 2.3 terminal OH and 2.3 bridging OH per nm²", "species": "W(NtBu)2(NMe2)2 (bis(tert-butylimido)bis(dimethylamido)tungsten), after a reaction on the surface. It has become C12H31N4OW (with OH from the slab, bonded to the surface's Hf and O). Within the slab 1 Hf–O bond opened.", "structure_from": "r²SCAN+rVV10 in our DFT code relaxed it, after a search with a learned potential. That search was for the whole adsorbate and met this product on the way, so other products may lie lower, and the barrier to it wasn't calculated. In that functional it lies at -2.14 eV from the clean slab and the free adsorbate.", "series": ["Core levels of the products of the adsorption of compounds of W on hydroxylated monoclinic HfO₂(-111), with 2.3 terminal OH and 2.3 bridging OH per nm², changing the ligands", "Core levels of the products of the adsorption of W(NtBu)2(NMe2)2 on hydroxylated crystalline oxides, changing the oxide", "Core levels of the products of the adsorption of W(NtBu)2(NMe2)2 on the metals, nitrides and oxides that meet in selective deposition, changing the surface", "Core levels of the products of the adsorption of W(NtBu)2(NMe2)2 on monoclinic HfO₂(-111), changing how the surface is ended"], "slab": "The slab was cut from the bulk crystal, with 3 trilayers, of which the lowest is held. Water was split on it, at places that were sought with the learned potential PET-MAD and ranked in r²SCAN+rVV10. Its back has the same ending, which is held too. Its pattern was then repeated in a wider cell. Here its cell has 46 H, 104 O, 48 Hf, W, 12 C and 4 N in all, on 1.75 nm², which makes 0.57 of the added species per nm². A terminal OH can lean over to bridge two Hf at almost no change of energy, so an adsorbate can move it. On the like face of ZrO₂ every OH is bridging.", "definition": "A binding energy is the energy that takes one electron out of that atom's core shell, with the other electrons relaxed and the nuclei held, as in the main line of an X-ray photoelectron spectrum (XPS). It counts from the clean face's vacuum level, with the substrate's own lines held where they are on the clean face, as spectra are aligned in practice. A measured spectrum counts from the sample's Fermi level, and so lies several eV lower, so it's the distances between the lines here, the substrate's included, that compare with one. A shift is this line less the other, so that a positive one is a higher binding energy. Its initial-state part is the change in the depth of the shell's Kohn–Sham level without a hole, and its final-state part is the rest, which is negative where the hole is better screened. Satellites, multiplets and vibrations are left out.", "method": "Plane-wave PAW DFT in VASP 6.6.1, in r²SCAN, HSE06 and PBEsol, all on that one structure, with a cutoff of 450 eV, real-space projectors, Gaussian smearing of 0.05 eV, the Γ point, and the Coulomb kernel cut off across the vacuum. The PAW files are H, O, Hf_sv_GW, W_sv_GW, C and N_GW. Each energy is the difference of two self-consistent total energies, with and without the hole (ΔSCF). The hole is spherical and has no spin, and the rest of the core is frozen. The runs have no spin. The electron leaves the slab. Our own classical correction turns the thin slab, with a hole in every cell, into a thick solid with one hole. It treats the hole as a charge in a layered dielectric (after Komsa and Pasquarello, Phys. Rev. Lett. 110, 095505, 2013), whose permittivity is the slab's own answer to a field in r²SCAN. With a hole the bands' fillings are held, with few or no empty bands, so VASP's warnings of too few bands and of their order are expected. The energy is minimised until a step gains under 3 meV, or for at most 16 steps (twice, if those still gain over 30), in PBEsol from the ground state's orbitals, and then in each other functional from the last one's. That aims at the state which grows out of the ground state, though where the hole pulls an empty level down, electrons can drift into it. Charges are Bader's, from critic2, and count the hole's own. They're only a rough guide to a shift, since a hole makes its atom's basin swell, and the border between two atoms of one element moves easily. So a species' gain of Bader electrons overstates what the hole draws from the slab, most of all where its atom is bonded to the surface. A bond here is a distance within about 0.4 Å of the sum of two covalent radii.", "scale": "The calculation gives only differences, so each functional is made to match one measured line of each element, which no shift depends on: W 4f7/2 at 31.4 eV from the Fermi level in tungsten (as given by the X-Ray Data Booklet), with HSE06 made to match r²SCAN on a smaller cell of it; N 1s at 405.52 eV in NH3 gas (as given by Jana and Herbert, 2023); C 1s at 290.84 eV in CH4 gas (as given by Wang and Chong, 2025); Hf 4f7/2 at 14.2 eV from the Fermi level in hafnium (as given by the X-Ray Data Booklet), with HSE06 made to match r²SCAN on HfCl4 gas instead; O 1s at 539.9 eV in H2O gas (as given by Ozaki et al., 2016). ", "known_errors": "Our lab check was on OH, water and small molecules on oxides, half of them on TiO₂. r²SCAN missed 14 measured shifts between two lines of one element in one sample by 0.30 eV on average, or 11% of their mean size (HSE06 by 0.31 eV and PBEsol by 0.29 eV), and by 1.1 at most, and had the right sign in 14 of the 14 of 0.2 eV or more. It missed 4 distances between lines of unlike elements by 0.34 eV on average, or 0.16% (HSE06 by 0.26 eV and PBEsol by 0.53 eV), and by 0.5 at most. That met our own marks. It had no case like this one, with such a species on this sort of substrate, so these values' errors may be larger. A transition metal's own line in a compound is less sure: r²SCAN missed 6 measured shifts of Ti, Cr, Fe and Co between gases by 0.45 eV on average, or 18% (HSE06 by 0.30 eV). The scale of W and Hf is set in a metallic crystal, and carries over to other materials less well. On such scales r²SCAN's binding energies of gases were off from measurements by -0.1 to +0.1 eV for Sn, -1.2 to -0.3 eV for Ti, -1.1 to -0.3 eV for Cr, +0.3 to +0.4 eV for Fe and +0.2 to +0.9 eV for Co (at most 0.3%), and no other element was tested. A distance between such a line and another element's has that error too, and shifts between like compounds should be surer. On the molecules by which we chose the PAW files, r²SCAN's shifts differed on average from those of all-electron PySCF, whose whole core relaxes, by 0.07 eV for W (1%; 4 molecules; 0.03 eV in the final-state part alone), 0.04 eV for N (1%; 8 molecules; 0.02 eV in the final-state part alone), 0.05 eV for C (1%; 10 molecules; 0.03 eV in the final-state part alone), 0.04 eV for Hf (2%; 3 molecules; 0.25 eV in the final-state part alone) and 0.03 eV for O (2%; 8 molecules; 0.05 eV in the final-state part alone). In tests on a few insulators and semiconductors, a line moved by 0.03 eV on average and 0.16 at most with the holes twice as far apart, at the same coverage (21 holes, in PBEsol); by 0.03 eV on average and 0.10 at most with a thicker slab (9 holes, in PBEsol); by 0.01 eV on average and 0.08 at most with a finer k-mesh (15 holes, in PBEsol); by 0.03 eV on average and 0.13 at most with a cutoff of 600 eV and exact projectors (9 holes, in r²SCAN). Between our thin slabs of one compound, the distance of the substrate's own lines from each other varies by up to about 0.4 eV (0.7 in SrTiO₃). No shift of a surface species from a free molecule was checked against measurements, and such a one also has the error of the face's vacuum level. The lines are for this coverage, and include the field of the species in the other cells. In three PBEsol tests outside metals, a quarter of the coverage moved a line by 0.14 to 0.37 eV, or 14 to 27% of the species' change to the vacuum level. A line also depends on its structure: bonds 0.02 Å shorter moved one molecule's Hf 4f by 0.22 eV.", "substrate": {"about": "Its own lines are of a hole on one atom near the clean slab's middle, which is only 5 Å under its outermost atoms, moved by their initial-state shifts to the mean of that element's atoms there.", "binding_energy_eV": {"Hf 4f7/2": {"r²SCAN": 21.33, "HSE06": 21.31, "PBEsol": 20.97}, "O 1s": {"r²SCAN": 535.2, "HSE06": 535.2, "PBEsol": 535.35}}, "standard_deviation_of_those_atoms'_levels_in_r²SCAN_eV": {"Hf": 0.05, "O": 0.21}, "electronic_permittivity_in_the_slab's_middle_in_r²SCAN": 4.5, "change_of_the_vacuum_level_from_the_clean_face's_in_r²SCAN_eV": -0.69}, "lines": [{"line": "W 4f7/2", "atom": "W1", "which_is": "W in C12H30N4W, bonded to 4 N, and to 2 O of the surface", "atoms_like_it_with_itself": 1, "bond_lengths_ang": {"N": [1.75, 1.89, 2.14, 2.17], "surface O": [2.09, 2.23]}, "height_over_the_clean_face's_outermost_heavy_atom_ang": 1.0, "binding_energy_eV": {"r²SCAN": 38.53, "HSE06": 38.71, "PBEsol": 38.21}, "shifts": [{"from": "free W(NtBu)2(NMe2)2's W bonded to 4 N", "eV": {"r²SCAN": 0.39, "HSE06": 0.39, "PBEsol": 0.34}, "initial-state_part_in_r²SCAN_eV": 1.49, "final-state_part_in_r²SCAN_eV": -1.1}], "in_r²SCAN": {"bader_charge_without_and_with_the_hole_e": [2.57, 2.29], "species'_gain_of_bader_electrons_with_the_hole": 0.3, "correction_for_the_hole's_images_already_included_eV": 2.25}}, {"line": "N 1s", "atom": "N2", "which_is": "N in C12H30N4W, bonded to 2 C and W, and to Hf of the surface", "atoms_like_it_with_itself": 1, "bond_lengths_ang": {"C": [1.47, 1.48], "W": [2.17], "surface Hf": [2.47]}, "height_over_the_clean_face's_outermost_heavy_atom_ang": 0.7, "binding_energy_eV": {"r²SCAN": 402.98, "HSE06": 403.07, "PBEsol": 403.15}, "shifts": [{"from": "free W(NtBu)2(NMe2)2's N bonded to 2 C and W", "eV": {"r²SCAN": -0.34, "HSE06": -0.32, "PBEsol": -0.35}, "initial-state_part_in_r²SCAN_eV": 0.69, "final-state_part_in_r²SCAN_eV": -1.03}], "in_r²SCAN": {"bader_charge_without_and_with_the_hole_e": [-1.26, -1.19], "species'_gain_of_bader_electrons_with_the_hole": 0.2, "correction_for_the_hole's_images_already_included_eV": 2.18}}, {"line": "N 1s", "atom": "N3", "which_is": "N in C12H30N4W, bonded to 2 C and W, and to Hf of the surface", "atoms_like_it_with_itself": 1, "bond_lengths_ang": {"C": [1.47, 1.47], "W": [2.14], "surface Hf": [2.43]}, "height_over_the_clean_face's_outermost_heavy_atom_ang": 0.4, "binding_energy_eV": {"r²SCAN": 403.36, "HSE06": 403.46, "PBEsol": 403.52}, "shifts": [{"from": "free W(NtBu)2(NMe2)2's N bonded to 2 C and W", "eV": {"r²SCAN": 0.04, "HSE06": 0.08, "PBEsol": 0.03}, "initial-state_part_in_r²SCAN_eV": 1.1, "final-state_part_in_r²SCAN_eV": -1.06}], "in_r²SCAN": {"bader_charge_without_and_with_the_hole_e": [-1.24, -1.19], "species'_gain_of_bader_electrons_with_the_hole": 0.21, "correction_for_the_hole's_images_already_included_eV": 2.16}}, {"line": "C 1s", "atom": "C4", "which_is": "C in C12H30N4W, bonded to 3 H and N", "atoms_like_it_with_itself": 1, "bond_lengths_ang": {"H": [1.08, 1.09, 1.1], "N": [1.48]}, "height_over_the_clean_face's_outermost_heavy_atom_ang": 1.1, "binding_energy_eV": {"r²SCAN": 289.61, "HSE06": 289.64, "PBEsol": 289.56}, "shifts": [{"from": "free W(NtBu)2(NMe2)2's C bonded to 3 H and N", "eV": {"r²SCAN": -1.26, "HSE06": -1.25, "PBEsol": -1.27}, "initial-state_part_in_r²SCAN_eV": -0.07, "final-state_part_in_r²SCAN_eV": -1.19}], "in_r²SCAN": {"bader_charge_without_and_with_the_hole_e": [0.24, -0.84], "species'_gain_of_bader_electrons_with_the_hole": 0.16, "correction_for_the_hole's_images_already_included_eV": 2.19}}, {"line": "C 1s", "atom": "C5", "which_is": "C in C12H30N4W, bonded to 3 H and N", "atoms_like_it_with_itself": 3, "bond_lengths_ang": {"H": [1.09, 1.1, 1.1], "N": [1.47]}, "height_over_the_clean_face's_outermost_heavy_atom_ang": 1.5, "binding_energy_eV": {"r²SCAN": 290.16, "HSE06": 290.2, "PBEsol": 290.11}, "shifts": [{"from": "free W(NtBu)2(NMe2)2's C bonded to 3 H and N", "eV": {"r²SCAN": -0.71, "HSE06": -0.69, "PBEsol": -0.72}, "initial-state_part_in_r²SCAN_eV": 0.43, "final-state_part_in_r²SCAN_eV": -1.14}], "in_r²SCAN": {"bader_charge_without_and_with_the_hole_e": [0.33, -0.8], "species'_gain_of_bader_electrons_with_the_hole": 0.14, "range_of_the_like_atoms'_initial-state_shifts_from_this_one_eV": [-0.15, 0.34], "correction_for_the_hole's_images_already_included_eV": 2.22}}, {"line": "N 1s", "atom": "N6", "which_is": "N in C12H30N4W, bonded to C and W, and to Hf of the surface", "atoms_like_it_with_itself": 1, "bond_lengths_ang": {"C": [1.51], "W": [1.89], "surface Hf": [2.38]}, "height_over_the_clean_face's_outermost_heavy_atom_ang": 0.9, "binding_energy_eV": {"r²SCAN": 401.75, "HSE06": 401.87, "PBEsol": 401.97}, "shifts": [{"from": "free W(NtBu)2(NMe2)2's N bonded to C and W", "eV": {"r²SCAN": -0.31, "HSE06": -0.27, "PBEsol": -0.31}, "initial-state_part_in_r²SCAN_eV": 0.8, "final-state_part_in_r²SCAN_eV": -1.11}], "in_r²SCAN": {"bader_charge_without_and_with_the_hole_e": [-1.24, -1.17], "species'_gain_of_bader_electrons_with_the_hole": 0.27, "correction_for_the_hole's_images_already_included_eV": 2.2}}, {"line": "N 1s", "atom": "N7", "which_is": "N in C12H30N4W, bonded to C and W", "atoms_like_it_with_itself": 1, "bond_lengths_ang": {"C": [1.44], "W": [1.75]}, "height_over_the_clean_face's_outermost_heavy_atom_ang": 2.7, "binding_energy_eV": {"r²SCAN": 402.47, "HSE06": 402.59, "PBEsol": 402.64}, "shifts": [{"from": "free W(NtBu)2(NMe2)2's N bonded to C and W", "eV": {"r²SCAN": 0.41, "HSE06": 0.46, "PBEsol": 0.36}, "initial-state_part_in_r²SCAN_eV": 1.36, "final-state_part_in_r²SCAN_eV": -0.95}], "in_r²SCAN": {"bader_charge_without_and_with_the_hole_e": [-1.15, -1.07], "species'_gain_of_bader_electrons_with_the_hole": 0.25, "correction_for_the_hole's_images_already_included_eV": 2.25}}, {"line": "C 1s", "atom": "C8", "which_is": "C in C12H30N4W, bonded to N and 3 C", "atoms_like_it_with_itself": 1, "bond_lengths_ang": {"N": [1.51], "C": [1.53, 1.53, 1.54]}, "height_over_the_clean_face's_outermost_heavy_atom_ang": 1.9, "binding_energy_eV": {"r²SCAN": 290.56, "HSE06": 290.66, "PBEsol": 290.64}, "shifts": [{"from": "free W(NtBu)2(NMe2)2's C bonded to N and 3 C", "eV": {"r²SCAN": -0.43, "HSE06": -0.43, "PBEsol": -0.46}, "initial-state_part_in_r²SCAN_eV": 0.58, "final-state_part_in_r²SCAN_eV": -1.01}], "in_r²SCAN": {"bader_charge_without_and_with_the_hole_e": [0.38, -0.68], "species'_gain_of_bader_electrons_with_the_hole": 0.18, "correction_for_the_hole's_images_already_included_eV": 2.28}}, {"line": "C 1s", "atom": "C9", "which_is": "C in C12H30N4W, bonded to N and 3 C", "atoms_like_it_with_itself": 1, "bond_lengths_ang": {"N": [1.44], "C": [1.53, 1.53, 1.54]}, "height_over_the_clean_face's_outermost_heavy_atom_ang": 4.0, "binding_energy_eV": {"r²SCAN": 291.33, "HSE06": 291.43, "PBEsol": 291.4}, "shifts": [{"from": "free W(NtBu)2(NMe2)2's C bonded to N and 3 C", "eV": {"r²SCAN": 0.34, "HSE06": 0.35, "PBEsol": 0.29}, "initial-state_part_in_r²SCAN_eV": 1.1, "final-state_part_in_r²SCAN_eV": -0.76}], "in_r²SCAN": {"bader_charge_without_and_with_the_hole_e": [0.45, -0.67], "species'_gain_of_bader_electrons_with_the_hole": 0.19, "correction_for_the_hole's_images_already_included_eV": 2.47}}, {"line": "C 1s", "atom": "C10", "which_is": "C in C12H30N4W, bonded to 3 H and C", "atoms_like_it_with_itself": 3, "bond_lengths_ang": {"H": [1.09, 1.09, 1.09], "C": [1.54]}, "height_over_the_clean_face's_outermost_heavy_atom_ang": 2.4, "binding_energy_eV": {"r²SCAN": 289.3, "HSE06": 289.33, "PBEsol": 289.31}, "shifts": [{"from": "free W(NtBu)2(NMe2)2's C bonded to 3 H and C", "eV": {"r²SCAN": -0.55, "HSE06": -0.56, "PBEsol": -0.59}, "initial-state_part_in_r²SCAN_eV": 0.36, "final-state_part_in_r²SCAN_eV": -0.91}], "in_r²SCAN": {"bader_charge_without_and_with_the_hole_e": [0.03, -1.07], "species'_gain_of_bader_electrons_with_the_hole": 0.15, "range_of_the_like_atoms'_initial-state_shifts_from_this_one_eV": [-0.07, 0.01], "correction_for_the_hole's_images_already_included_eV": 2.32}}, {"line": "C 1s", "atom": "C11", "which_is": "C in C12H30N4W, bonded to 3 H and C", "atoms_like_it_with_itself": 3, "bond_lengths_ang": {"H": [1.09, 1.09, 1.09], "C": [1.54]}, "height_over_the_clean_face's_outermost_heavy_atom_ang": 4.7, "binding_energy_eV": {"r²SCAN": 290.06, "HSE06": 290.12, "PBEsol": 290.06}, "shifts": [{"from": "free W(NtBu)2(NMe2)2's C bonded to 3 H and C", "eV": {"r²SCAN": 0.21, "HSE06": 0.23, "PBEsol": 0.17}, "initial-state_part_in_r²SCAN_eV": 0.96, "final-state_part_in_r²SCAN_eV": -0.75}], "in_r²SCAN": {"bader_charge_without_and_with_the_hole_e": [0.0, -1.09], "species'_gain_of_bader_electrons_with_the_hole": 0.16, "range_of_the_like_atoms'_initial-state_shifts_from_this_one_eV": [-0.1, 0.01], "correction_for_the_hole's_images_already_included_eV": 2.55}}, {"line": "Hf 4f7/2", "atom": "Hf12", "which_is": "surface Hf bonded to 7 O, and to N of the species", "atoms_like_it_with_itself": 1, "bond_lengths_ang": {"O": "2.02 to 2.77", "species N": [2.43]}, "height_over_the_clean_face's_outermost_heavy_atom_ang": -1.9, "binding_energy_eV": {"r²SCAN": 21.47, "HSE06": 21.48, "PBEsol": 21.09}, "shifts": [{"from": "the substrate's own line", "eV": {"r²SCAN": 0.14, "HSE06": 0.17, "PBEsol": 0.12}, "initial-state_part_in_r²SCAN_eV": 0.23, "final-state_part_in_r²SCAN_eV": -0.09}], "in_r²SCAN": {"bader_charge_without_and_with_the_hole_e": [2.63, 2.74], "correction_for_the_hole's_images_already_included_eV": 1.99}}, {"line": "O 1s", "atom": "O13", "which_is": "surface O bonded to 3 Hf, and to W of the species", "atoms_like_it_with_itself": 1, "bond_lengths_ang": {"Hf": [2.17, 2.19, 2.23], "species W": [2.23]}, "height_over_the_clean_face's_outermost_heavy_atom_ang": -1.2, "binding_energy_eV": {"r²SCAN": 535.17, "HSE06": 535.2, "PBEsol": 535.3}, "shifts": [{"from": "the substrate's own line", "eV": {"r²SCAN": -0.04, "HSE06": 0.0, "PBEsol": -0.05}, "initial-state_part_in_r²SCAN_eV": -0.01, "final-state_part_in_r²SCAN_eV": -0.03}], "in_r²SCAN": {"bader_charge_without_and_with_the_hole_e": [-1.35, -0.83], "correction_for_the_hole's_images_already_included_eV": 2.05}}, {"line": "Hf 4f7/2", "atom": "Hf14", "which_is": "surface Hf bonded to 6 O, and to N of the species", "atoms_like_it_with_itself": 2, "bond_lengths_ang": {"O": [2.05, 2.14, 2.16, 2.19, 2.19, 2.2], "species N": [2.38]}, "height_over_the_clean_face's_outermost_heavy_atom_ang": -1.4, "binding_energy_eV": {"r²SCAN": 21.37, "HSE06": 21.38, "PBEsol": 21.02}, "shifts": [{"from": "the substrate's own line", "eV": {"r²SCAN": 0.05, "HSE06": 0.07, "PBEsol": 0.05}, "initial-state_part_in_r²SCAN_eV": 0.11, "final-state_part_in_r²SCAN_eV": -0.06}], "in_r²SCAN": {"bader_charge_without_and_with_the_hole_e": [2.66, 2.77], "range_of_the_like_atoms'_initial-state_shifts_from_this_one_eV": [0.0, 0.18], "correction_for_the_hole's_images_already_included_eV": 2.02}}, {"line": "O 1s", "atom": "O15", "which_is": "surface O bonded to H and Hf, and to W of the species", "atoms_like_it_with_itself": 1, "bond_lengths_ang": {"H": [0.97], "Hf": [2.77], "species W": [2.09]}, "hydrogen_bonds": ["accepted from O, 1.57 Å from the H", "donated to O, 1.90 Å from the H"], "height_over_the_clean_face's_outermost_heavy_atom_ang": 0.2, "binding_energy_eV": {"r²SCAN": 535.91, "HSE06": 535.89, "PBEsol": 535.97}, "shifts": [{"from": "the substrate's own line", "eV": {"r²SCAN": 0.71, "HSE06": 0.7, "PBEsol": 0.62}, "initial-state_part_in_r²SCAN_eV": 0.11, "final-state_part_in_r²SCAN_eV": 0.6}], "in_r²SCAN": {"bader_charge_without_and_with_the_hole_e": [-1.32, -0.91], "correction_for_the_hole's_images_already_included_eV": 2.12}}], "agreement_of_the_functionals": {"shifts_whose_sign_they_agree_on": 12, "shifts_whose_sign_they_disagree_on": 0, "other_shifts_within_0.1_eV_of_zero_in_one_or_more": 3, "their_mean_span": "0.05 eV, or 12% of the shifts' mean size"}, "clean_face's_top_atoms'_binding_energies_in_r²SCAN_eV": ["O bonded to H and Hf, 0.0 Å deep: 535.96", "Hf bonded to 7 O, 1.9 Å deep: 21.28", "Hf bonded to 7 O, 2.2 Å deep: 21.59", "O bonded to H and 2 Hf, 0.6 Å deep: 536.22", "O bonded to 3 Hf, 1.3 Å deep: 534.75", "O bonded to 3 Hf, 1.2 Å deep: 535.15", "Hf bonded to 6 O, 1.9 Å deep: 21.52", "O bonded to 4 Hf, 2.8 Å deep: 535.51", "O bonded to 3 Hf, 2.0 Å deep: 534.75", "O bonded to 3 Hf, 1.7 Å deep: 535.11", "O bonded to 3 Hf, 3.2 Å deep: 535.19"], "structure": {"about": "In Å, with z along the outward normal. The atoms with lines are numbered, and the rest of the species and the slab's nearest atoms follow.", "cell_ang": [[14.53, 0.0, 0.0], [-5.945, 12.018, 0.0], [0.0, 0.0, 27.0]], "atoms": ["W1 0.00 0.00 0.00", "N2 0.24 -2.13 -0.31", "N3 -1.09 1.76 -0.55", "C4 1.61 -2.46 0.14", "C5 -0.63 -3.03 0.46", "N6 1.67 0.88 -0.13", "N7 -0.39 -0.06 1.70", "C8 2.62 1.40 0.92", "C9 -0.93 -0.24 3.03", "C10 3.44 0.22 1.45", "C11 -1.22 1.12 3.69", "Hf12 -1.20 1.17 -2.90", "O13 0.37 -0.16 -2.19", "Hf14 2.21 0.99 -2.45", "O15 -1.82 -0.58 -0.84", "C 3.55 2.49 0.37", "C 1.92 2.03 2.13", "H 3.93 -0.33 0.66", "H 2.78 -0.47 1.99", "H 4.20 0.59 2.14", "H 2.98 3.37 0.08", "H 4.25 2.78 1.16", "H 4.16 2.13 -0.46", "H 1.21 1.33 2.56", "H 1.41 2.95 1.87", "H 2.68 2.27 2.88", "C -2.25 -1.02 2.93", "C 0.09 -1.02 3.87", "H -2.94 -0.51 2.26", "H -2.09 -2.03 2.56", "H -2.71 -1.08 3.92", "H -0.32 1.73 3.76", "H -1.97 1.66 3.13", "H -1.60 0.95 4.70", "H 0.31 -1.98 3.42", "H -0.32 -1.19 4.87", "H 1.02 -0.46 3.97", "C -2.42 1.90 0.06", "C -0.42 3.01 -0.15", "H -2.95 2.77 -0.35", "H -3.05 1.03 -0.07", "H -2.32 2.09 1.14", "H -1.00 3.87 -0.50", "H 0.59 3.07 -0.54", "H -0.37 3.06 0.94", "H 2.35 -1.84 -0.37", "H 1.82 -3.51 -0.05", "H 1.70 -2.29 1.22", "H -1.69 -2.80 0.35", "H -0.39 -2.98 1.53", "H -0.47 -4.06 0.14", "H -1.96 -1.54 -0.90", "H -3.34 -0.45 -1.20", "H 4.26 -0.26 -1.30", "O -3.15 1.66 -2.76", "O 4.09 1.69 -2.91", "O 3.43 -0.63 -1.70", "O 2.50 -0.36 -4.08", "O -1.79 -0.78 -3.59", "O -1.23 3.32 -2.92", "O 5.65 0.67 -1.02", "O 0.67 1.87 -3.74", "O 2.21 3.16 -2.20", "O 1.24 -5.42 -1.03", "Hf -0.26 -2.22 -2.73", "O -1.51 1.32 -5.15", "O 0.29 5.47 -1.67", "H 1.93 -5.91 -0.58", "O -4.21 -0.66 -1.64", "O -2.20 -2.97 -2.13", "H -0.22 -6.25 -1.25", "O 1.77 -2.76 -2.77", "H 6.37 0.20 -0.58", "Hf -3.24 3.82 -2.93", "O -5.09 3.08 -2.18"]}, "run_times": ["the ground state of a slab in VASP, in PBEsol and then r²SCAN and then HSE06, with its answer to a field (215 atoms): 14,116 s on 16 vCPUs (AMD EPYC).", "a core hole of a slab in VASP, in PBEsol and then r²SCAN and then HSE06, 15 runs (215 atoms): 5,844 to 9,926 s each on 16 vCPUs (AMD EPYC, Intel Xeon)."]}